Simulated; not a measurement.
{"material": "amorphous SiO₂/largely crystalline HfO₂ with an oxide layer of Pr, at 3.6×10¹⁴ cations/cm²", "family": "thinner and thicker dipole layers between amorphous silica and largely crystalline hafnia", "design": {"dopant": "Pr", "codopant": null, "share": 50, "cations": 4}, "added_cations_1e14_per_cm2": {"Pr": 3.63}, "method": "Learned potentials made this structure. NEP89 quenched the two films, and PET-MAD relaxed them, and then, with every mass set to 25 u, melted the middle of the stack at 5000 K, held it at 3200 K for 4.5 ps, cooled it to 1400 K in 9 ps and then to 100 K, and relaxed it. r²SCAN in our DFT code at 500 eV (PAW, Γ point, dipole correction) then relaxed it for up to 12 steps, towards 0.12 eV/Å. Atoms tagged 0 stayed where the potentials put them, and those tagged 2 moved as one body. The undoped stacks' and crystalline oxides' values were calculated beforehand in our DFT code, with the same PAW files. A threshold shift is the vacuum step of a blank, which is the same stack with a layer of HfO₂, less this stack's. The learned potential is poor for open 4f shells, so it melted La in place of Pr, and only the DFT relaxation tells the two apart. There Pr is trivalent, with its 4f electrons held in the core, so their levels are left out of the gap. The blank's layer has as many cations as this one. What HSE06 adds to the blank is taken from a blank with eight. No cell was tested for whether bonds still join the silica to the hafnia.", "check_against_measurements": "At this dose the method failed its check. With La, Al and Y, mean shifts from the blank were 0.165 V off, where predicting no shift gives 0.166, though the three came out in the measured order. From the stack with no layer, which wasn't the check's zero, they were 0.05 V off. The measured values were interpolated or scaled from other doses, and the other elements and quantities are unchecked at this one. No measured shift was compared for Pr.", "limits": "There is no silicon channel, gate metal or fixed charge, and the layer was put at the interface by hand. The potentials have no explicit long-range electrostatics. PET-MAD's energies favour large dipoles more than r²SCAN's do, so it probably exaggerates differences between layers. The slab's free faces can set its gap. The melt's height is fixed by an assumed volume for each oxide, which the added thickness mostly repeats.", "note": "This is one small glass. Its step scatters from glass to glass by 0.6 to 1.2 V, depending on the layer, so only the mean of many is a prediction. A state's shares are as our DFT code divides it among the atoms, and another division would give other shares.", "caution": "Some of these results are doubtful; see the notes after them.", "zero_of_the_shifts": "The blank only adds HfO₂ to HfO₂, which should shift nothing, yet its vacuum step lies 0.21 ± 0.05 V from that of the stack with no layer, for an unknown cause. So the zero of these shifts is unsure by about that much, and those from the blank were mostly more negative than the measured ones.", "threshold_shift_of_all_cells_V": {"mean": -0.309, "standard_error": 0.072, "cells": 127, "mean_from_the_stack_with_no_layer": -0.095}, "r2SCAN": {"vacuum_step_hafnia_less_silica_eV": 0.559, "slab_gap_eV": 1.419, "highest_filled_state_shares": {"Si": 0.01, "O": 0.95, "Hf": 0.03, "Pr": 0.01}, "lowest_empty_state_shares": {"Si": 0.57, "O": 0.42, "Hf": 0.0, "Pr": 0.0}, "threshold_shift_V": -1.72, "largest_force_left_eV_per_angstrom": 0.102, "dopants": {"Pr": {"effective_coordination_number": 5.88, "oxygen_bond_angstrom": 2.414, "share_of_its_oxygens_on_Si": 0.36, "share_of_its_oxygens_on_Hf": 0.91}}, "Si_O_Si_bridges": 41, "oxygens_on_one_Si": 14, "O_O_bonds": 0}, "structure_from_the_learned_potentials": {"cell_angstrom": [10.5, 10.5, 28.0], "elements": "Si Si O O Si O O Si O Si Si Si O O O O Si Si O O O O Si O O O O O Si O Si O O O O O Si O Si O Si O O O O O O O O O Si O Si Si Si Si O Si O O O O O Si Si O O O O O O Si O Hf O Hf O O O O O O O O O Hf O Hf Hf O O O O O O Hf Hf O Hf Hf O O O O O O Hf Hf O Hf Hf Hf O O Hf O Hf O O Hf O Hf O O Hf Hf O Hf O O O O O O Hf O O O O Hf O Hf O O Pr O O Pr O O Pr O Pr O", "tags": "0110000100011010001011010101101001010110101110000001011100011110110101012221211111212112122112121111211222211121222122222222121122211122112211111111111111", "positions_angstrom": [[4.136, 7.156, 6.32], [7.137, 0.434, 11.566], [5.733, 10.139, 11.181], [8.192, 3.64, 8.639], [0.783, 10.255, 5.972], [3.46, 0.611, 9.005], [5.888, 6.121, 8.539], [5.184, 8.638, 11.696], [10.328, 5.417, 7.917], [1.398, 2.364, 6.466], [1.23, 7.497, 5.892], [8.956, 9.202, 15.459], [8.282, 9.714, 11.638], [1.045, 3.868, 6.042], [2.607, 2.851, 9.994], [9.166, 0.664, 8.838], [3.33, 0.616, 7.397], [4.938, 7.411, 8.936], [6.495, 7.933, 12.355], [4.761, 0.127, 6.858], [3.799, 3.012, 13.53], [2.142, 6.887, 12.243], [5.347, 4.935, 7.517], [2.956, 0.873, 11.749], [4.253, 4.158, 8.426], [7.476, 1.779, 10.635], [7.31, 9.97, 7.074], [2.266, 5.418, 9.933], [8.086, 8.277, 12.515], [4.71, 5.647, 6.201], [8.367, 3.121, 10.224], [0.608, 2.029, 7.847], [0.932, 1.259, 5.337], [1.072, 0.697, 10.069], [3.703, 7.352, 7.879], [4.513, 4.489, 11.01], [5.804, 9.42, 7.142], [6.559, 3.401, 13.715], [9.223, 5.279, 12.295], [8.168, 1.87, 6.692], [10.474, 1.516, 9.243], [9.794, 10.191, 6.569], [8.928, 2.071, 14.097], [6.858, 0.985, 13.04], [0.584, 9.238, 12.744], [0.265, 6.257, 5.448], [1.03, 7.616, 7.521], [5.348, 8.243, 6.074], [2.071, 10.156, 6.991], [5.714, 8.797, 8.646], [7.937, 3.423, 7.065], [9.932, 2.634, 10.282], [8.584, 0.428, 7.316], [2.629, 1.242, 10.261], [3.451, 4.225, 9.862], [1.366, 6.1, 11.148], [6.418, 3.913, 6.888], [10.377, 4.962, 6.355], [2.784, 7.264, 5.464], [4.615, 7.628, 10.513], [0.226, 5.088, 11.645], [8.244, 4.361, 11.27], [9.271, 4.797, 13.806], [0.256, 6.779, 8.686], [7.31, 2.121, 14.386], [8.807, 6.873, 12.085], [2.973, 2.084, 6.768], [0.384, 7.172, 10.171], [0.846, 8.879, 5.121], [4.072, 8.921, 12.829], [8.918, 4.305, 6.11], [6.714, 3.636, 17.093], [3.555, 0.365, 22.815], [10.175, 7.363, 21.351], [6.041, 2.114, 21.051], [8.716, 5.52, 18.721], [6.039, 5.613, 21.058], [4.56, 7.275, 19.166], [7.51, 0.804, 18.333], [6.382, 5.15, 16.7], [3.966, 5.758, 17.109], [1.616, 7.593, 15.238], [0.79, 9.112, 21.059], [7.28, 7.021, 18.462], [0.788, 5.614, 21.064], [5.603, 6.894, 17.418], [9.619, 8.054, 16.416], [2.262, 2.114, 22.443], [1.302, 0.858, 16.247], [8.804, 3.862, 22.82], [8.764, 2.119, 20.855], [2.262, 10.449, 14.556], [10.038, 0.439, 19.268], [3.517, 2.12, 20.859], [4.505, 0.371, 18.927], [10.175, 3.863, 21.348], [3.758, 2.406, 18.59], [9.496, 5.285, 16.923], [5.048, 4.382, 12.956], [9.121, 2.138, 18.691], [6.04, 9.112, 21.056], [10.091, 10.351, 15.349], [9.964, 3.901, 19.314], [3.516, 9.111, 20.862], [3.553, 3.863, 22.817], [8.762, 5.612, 20.863], [2.261, 5.612, 22.448], [3.388, 9.068, 18.561], [4.962, 8.94, 17.153], [0.626, 6.726, 16.693], [2.261, 9.112, 22.446], [2.113, 8.467, 13.583], [8.804, 0.366, 22.81], [8.802, 7.363, 22.821], [7.51, 9.112, 22.444], [9.954, 7.117, 19.138], [10.178, 0.364, 21.342], [6.362, 3.862, 22.869], [3.512, 5.612, 20.861], [7.512, 2.114, 22.44], [3.552, 7.362, 22.816], [4.928, 0.364, 21.345], [6.365, 0.365, 22.869], [1.112, 3.862, 22.875], [3.075, 5.535, 18.848], [7.51, 5.612, 22.446], [3.015, 1.858, 16.735], [9.894, 3.641, 15.418], [1.115, 0.364, 22.869], [1.112, 7.365, 22.879], [6.362, 7.364, 22.872], [7.592, 3.683, 18.467], [7.748, 3.016, 15.959], [2.01, 7.186, 18.201], [4.924, 3.863, 21.344], [8.764, 9.109, 20.861], [4.674, 4.038, 19.291], [2.295, 3.805, 18.371], [0.79, 2.115, 21.056], [4.925, 7.361, 21.345], [7.621, 9.578, 16.356], [6.082, 0.35, 17.112], [1.949, 9.992, 17.653], [0.991, 2.438, 14.779], [0.297, 0.879, 13.071], [5.497, 2.523, 17.336], [10.269, 2.169, 17.022], [8.808, 9.077, 18.524], [6.216, 1.139, 15.28], [1.012, 4.998, 15.671], [3.044, 4.116, 15.524], [4.343, 5.578, 14.218], [4.307, 0.801, 13.638], [8.46, 8.633, 14.031]]}, "structure_after_r2SCAN": {"cell_angstrom": [10.5, 10.5, 28.0], "elements": "Si Si O O Si O O Si O Si Si Si O O O O Si Si O O O O Si O O O O O Si O Si O O O O O Si O Si O Si O O O O O O O O O Si O Si Si Si Si O Si O O O O O Si Si O O O O O O Si O Hf O Hf O O O O O O O O O Hf O Hf Hf O O O O O O Hf Hf O Hf Hf O O O O O O Hf Hf O Hf Hf Hf O O Hf O Hf O O Hf O Hf O O Hf Hf O Hf O O O O O O Hf O O O O Hf O Hf O O Pr O O Pr O O Pr O Pr O", "tags": "0110000100011010001011010101101001010110101110000001011100011110110101012221211111212112122112121111211222211121222122222222121122211122112211111111111111", "positions_angstrom": [[4.136, 7.156, 6.32], [7.078, 0.401, 11.439], [5.691, 10.11, 11.034], [8.192, 3.64, 8.639], [0.783, 10.255, 5.972], [3.46, 0.611, 9.005], [5.888, 6.121, 8.539], [5.149, 8.654, 11.642], [10.328, 5.417, 7.917], [1.398, 2.364, 6.466], [1.23, 7.497, 5.892], [8.972, 9.161, 15.284], [8.245, 9.698, 11.474], [1.045, 3.868, 6.042], [2.606, 2.855, 9.991], [9.166, 0.664, 8.838], [3.33, 0.616, 7.397], [4.938, 7.411, 8.936], [6.473, 7.928, 12.24], [4.761, 0.127, 6.858], [3.836, 3.004, 13.425], [2.163, 6.784, 12.207], [5.347, 4.935, 7.517], [2.947, 0.86, 11.746], [4.253, 4.158, 8.426], [7.408, 1.76, 10.518], [7.31, 9.97, 7.074], [2.208, 5.411, 9.841], [8.065, 8.267, 12.356], [4.71, 5.647, 6.201], [8.329, 3.095, 10.205], [0.608, 2.029, 7.847], [0.932, 1.259, 5.337], [1.069, 0.705, 10.068], [3.703, 7.352, 7.879], [4.484, 4.572, 10.956], [5.804, 9.42, 7.142], [6.598, 3.358, 13.602], [9.174, 5.28, 12.189], [8.168, 1.87, 6.692], [10.47, 1.521, 9.246], [9.794, 10.191, 6.569], [8.942, 2.012, 13.856], [6.793, 0.939, 12.904], [0.587, 9.108, 12.604], [0.265, 6.257, 5.448], [1.03, 7.616, 7.521], [5.348, 8.243, 6.074], [2.071, 10.156, 6.991], [5.714, 8.797, 8.646], [7.937, 3.423, 7.065], [9.898, 2.611, 10.293], [8.584, 0.428, 7.316], [2.634, 1.247, 10.266], [3.422, 4.244, 9.838], [1.342, 6.078, 11.096], [6.418, 3.913, 6.888], [10.377, 4.962, 6.355], [2.784, 7.264, 5.464], [4.548, 7.637, 10.483], [0.165, 5.075, 11.518], [8.172, 4.347, 11.214], [9.237, 4.816, 13.694], [0.256, 6.779, 8.686], [7.341, 2.055, 14.23], [8.76, 6.858, 11.913], [2.973, 2.084, 6.768], [0.394, 7.214, 10.153], [0.846, 8.879, 5.121], [4.076, 8.945, 12.798], [8.918, 4.305, 6.11], [6.77, 3.548, 16.917], [3.623, 0.274, 22.557], [10.243, 7.272, 21.093], [6.109, 2.023, 20.793], [8.71, 5.431, 18.49], [6.106, 5.522, 20.8], [4.651, 7.175, 18.916], [7.55, 0.693, 18.163], [6.461, 5.066, 16.545], [4.032, 5.715, 16.861], [1.632, 7.589, 15.18], [0.858, 9.02, 20.801], [7.33, 6.99, 18.239], [0.855, 5.523, 20.806], [5.668, 6.854, 17.157], [9.644, 8.006, 16.219], [2.33, 2.023, 22.185], [1.329, 0.821, 16.088], [8.871, 3.771, 22.562], [8.832, 2.028, 20.598], [2.203, 10.387, 14.404], [10.103, 0.349, 19.001], [3.585, 2.03, 20.601], [4.584, 0.288, 18.69], [10.242, 3.772, 21.09], [3.826, 2.309, 18.331], [9.483, 5.197, 16.698], [5.094, 4.363, 12.873], [9.166, 2.044, 18.472], [6.108, 9.021, 20.798], [10.087, 10.326, 15.177], [10.019, 3.819, 19.058], [3.583, 9.02, 20.604], [3.621, 3.772, 22.56], [8.829, 5.521, 20.605], [2.329, 5.521, 22.19], [3.406, 8.956, 18.342], [4.955, 8.872, 16.911], [0.611, 6.671, 16.584], [2.328, 9.021, 22.188], [2.108, 8.412, 13.5], [8.871, 0.275, 22.552], [8.87, 7.272, 22.563], [7.578, 9.021, 22.186], [10.037, 6.992, 18.808], [10.246, 0.273, 21.085], [6.43, 3.771, 22.611], [3.58, 5.521, 20.603], [7.58, 2.023, 22.182], [3.62, 7.271, 22.558], [4.996, 0.273, 21.087], [6.432, 0.274, 22.611], [1.18, 3.771, 22.617], [3.168, 5.453, 18.597], [7.578, 5.521, 22.188], [3.164, 1.73, 16.386], [9.935, 3.613, 15.242], [1.183, 0.273, 22.611], [1.18, 7.274, 22.621], [6.43, 7.273, 22.614], [7.622, 3.578, 18.304], [7.816, 2.91, 15.802], [2.108, 7.152, 18.032], [4.992, 3.772, 21.086], [8.832, 9.018, 20.603], [4.712, 3.944, 19.035], [2.407, 3.734, 17.976], [0.858, 2.024, 20.798], [4.992, 7.27, 21.087], [7.63, 9.484, 16.184], [6.112, 0.263, 16.961], [2.013, 10.002, 17.492], [1.041, 2.41, 14.596], [0.339, 0.809, 12.948], [5.558, 2.437, 17.142], [10.342, 2.129, 16.818], [8.822, 8.982, 18.294], [6.264, 1.064, 15.135], [1.014, 4.992, 15.475], [3.037, 4.078, 15.383], [4.425, 5.574, 14.115], [4.255, 0.802, 13.712], [8.465, 8.608, 13.86]]}, "notes_on_the_results": {"known_limit": "Where our DFT code holds a lanthanide's 4f shell in the core, it uses pslibrary's PAW files with an added f projector. That projector was set by agreement with VASP, so a repeat in VASP isn't wholly independent. "}, "run_times": ["melt and quench of 2 cells with the learned potential PET-MAD, 64 runs (154 atoms): 2,975 to 7,373 s each on 4 vCPUs (AMD EPYC, Intel Xeon).", "r²SCAN relaxation in our DFT code, 128 runs (154 atoms): 126 to 710 s each on 16 vCPUs (AMD EPYC, Intel Xeon).", "HSE06 single point in our DFT code, 4 runs (154 atoms): 412 to 942 s each on 16 vCPUs (AMD EPYC, Intel Xeon)."]}